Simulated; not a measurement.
{"formula": "ZrO2", "space_group": "Pbca", "property": "surface energy and band edges", "of": {"face": "(1 1 2)", "termination": "O, with 2 O at 0.10 Å beneath it as cut"}, "method": {"name": "r²SCAN on a slab, with HSE06 for the band edges that are marked so", "program": "dft", "known_error": "In our tests on ten faces, ionisation energies were on average 0.4 eV off in HSE06 and 0.8 in r²SCAN, and up to 1.1 and 1.7 too low (MgO), and seven faces' affinities 0.3 and 0.4 eV off on average, and up to 0.9 and 1.2; the surface energy is untested."}, "notes": ["The band edges are the crystal's own, and leave out the face's states in the gap.", "The cut breaks 14.9 Zr–O (2.07 to 2.24 Å) bonds per nm², for the two new faces together.", "The slab is bare and stoichiometric. A learned potential (PET-OMat) chose its cut and starting positions, from which r²SCAN relaxed it, with its middle held. A reconstruction may have been missed.", "The remaining notes are on the crystal's structure and ground state.", "A crystal with this formula and space group has been made, but this one began from another, predicted structure, and needn't have the same arrangement of atoms.", "The gap in r²SCAN is typically 20 to 30% too narrow, by our tests."], "values": {"surface_energy_J_per_m2": 1.22, "ionisation_energy_eV": 7.08, "electron_affinity_eV": 2.96, "ionisation_energy_hse06_eV": 7.78, "electron_affinity_hse06_eV": 2.61, "gap_at_face_eV": 3.95, "filled_surface_states_above_valence_top_eV": 0.16, "tensile_surface_stress_averaged_over_directions_N_per_m": 3.4, "outer_atoms_move_out_from_slab_middle_A": {"O": -0.1}}, "measured": ["Measured on ZrO2 (phase not stated): electron affinity 2.5 eV.", "Measured on ZrO2 (phase not stated): electron affinity 2.4 eV.", "Measured on ZrO2 (amorphous): mean surface energy 0.5 J/m² (surface in air, drop solution calorimetry).", "Measured on ZrO2 (monoclinic, P21/c): mean surface energy 3.4 J/m² (surface enthalpy, anhydrous surface, averaged over facets, calorimetry on nanoparticles).", "Measured on ZrO2 (monoclinic, P21/c): mean surface energy 2.9 J/m² (surface enthalpy, hydrated surface, averaged over facets, calorimetry on nanoparticles)."], "structure": {"cell": {"a": 5.206, "b": 5.327, "c": 10.224}, "sites": [["Zr", "8c", 0.0413, 0.1583, 0.1381], ["O", "8c", 0.1721, 0.6636, 0.5322], ["O", "8c", 0.2481, 0.5877, 0.7751]], "relaxed_in": "r²SCAN", "starting_structure": "a calculated one from the Alexandria database", "slab": {"atoms": 144, "thickness_A": 18.1, "surface_cell": {"a": 7.45, "b": 12.65, "gamma": 90.8}}}, "ground_state": {"method": "r²SCAN", "program": "dft", "energy_above_hull_meV_per_atom": 9, "magnetic_order": "none"}, "notes_on_the_results": {"notes": ["The remaining notes are on the crystal's structure and ground state.", "The crystal lies 9 meV per atom above another structure of this formula, a measured one (COD 2300296) in space group P2_1/c."]}, "run_times": {"this_property": ["The learned potential PET-OMat, first guess at the structure, which DFT may not use (24 atoms): 8 s on 4 vCPUs (AMD EPYC).", "The learned potential PET-OMat, screening and relaxations of candidate slabs, 4 runs: from 86 s (at most 128 atoms, 1 face) to 6.0 min (at most 200 atoms, 2 faces) on 16 vCPUs, summing to 14 min.", "r²SCAN relaxation in a fixed cell, 6 runs (cell with vacuum): from 28 s (48 atoms, 16 k-points, 7 steps) to 2.7 min (144 atoms, 6 k-points, 5 steps) on 16 vCPUs (Intel Xeon), summing to 7.7 min.", "r²SCAN single point, 8 runs (cell with vacuum): from 15 s (48 atoms, 16 k-points) to 67 s (144 atoms, 6 k-points) on 16 vCPUs, summing to 5.7 min.", "r²SCAN single point, 4 runs: from 16 s to 44 s (both of those: 24 atoms, 48 k-points) on 4 vCPUs (Intel Xeon), summing to 1.9 min.", "r²SCAN single point with band energies, 3 runs (cell with vacuum): from 76 s (72 atoms, 16 k-points, bands at 28 k-points) to 2.7 min (120 atoms, 8 k-points, bands at 22 k-points) on 16 vCPUs (Intel Xeon), summing to 6.3 min.", "r²SCAN single point with band energies, 2 runs (24 atoms, bands at 1 k-point): 11 s (18 k-points) and 15 s (24 k-points) on 4 vCPUs (Intel Xeon).", "HSE06 single point, 4 runs: from 25 s (24 atoms, 18 k-points) to 4.5 min (72 atoms, 6 k-points, cell with vacuum) on 16 vCPUs (Intel Xeon), summing to 7.7 min.", "Together these used 11 vCPU-hours.", "These runs were for 3 cuts of its faces together."]}}